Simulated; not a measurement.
{"formula": "NH4VBP2O8(OH)", "space_group": "P2_1/c", "property": "electric field gradients and quadrupole couplings", "method": {"name": "r²SCAN+U (U = 1 eV on V)", "program": "dft", "known_error": "In our tests on 74 crystals, none a known magnet or with a U, 83 quadrupole couplings lay typically 10% from the measured ones, but small ones can be far off, and in four salts with nearly degenerate d orbitals Fe's Mössbauer splittings were mostly 1.6 to 3 times too large."}, "notes": ["The gradients are for atoms at rest. Vzz is the tensor's principal value of largest size. A coupling is the size of eQVzz/h, for the isotope's tabulated quadrupole moment Q (Stone, IAEA, INDC(NDS)-0833, 2021). A site's number counts its element's sites in the structure's order.", "The gradients are those of the magnetic state, whose order, uneven filling of the orbitals or slight distortion can give a site a gradient or an asymmetry that the structure's symmetry forbids. Where it makes a site's atoms differ, the largest is given. An NQR line leaves out the hyperfine field of that order, which would split it.", "Our tests had no ²H, and no ¹⁴N in a molecule. Where water or a CH₃, NH₃ or NH₄ group turns, a measured coupling is an average, and can be far smaller.", "The remaining notes are on the crystal's structure and ground state.", "In our tests on oxides, the gap in r²SCAN with a U missed measured ones by 0.5 eV on average, and was about as often too wide as too narrow.", "r²SCAN+U can choose the wrong magnetic order, or give one to a crystal that really has none."], "caution": "Some of these results are doubtful; see the notes after them.", "values": {"sites": {"N": {"Vzz_1e21_V_per_m2": -0.79, "asymmetry": 0.76, "isotope": "14N", "quadrupole_coupling_size_MHz": 0.392, "highest_NQR_line_MHz": 0.368}, "H1": {"Vzz_1e21_V_per_m2": 3.05, "asymmetry": 0.01, "isotope": "2H", "quadrupole_coupling_size_MHz": 0.211, "highest_NQR_line_MHz": 0.159}, "H2": {"Vzz_1e21_V_per_m2": 2.56, "asymmetry": 0.01, "isotope": "2H", "quadrupole_coupling_size_MHz": 0.177, "highest_NQR_line_MHz": 0.133}, "H3": {"Vzz_1e21_V_per_m2": 2.84, "asymmetry": 0.01, "isotope": "2H", "quadrupole_coupling_size_MHz": 0.196, "highest_NQR_line_MHz": 0.148}, "H4": {"Vzz_1e21_V_per_m2": 3.14, "asymmetry": 0.02, "isotope": "2H", "quadrupole_coupling_size_MHz": 0.217, "highest_NQR_line_MHz": 0.164}, "H5": {"Vzz_1e21_V_per_m2": 4.24, "asymmetry": 0.08, "isotope": "2H", "quadrupole_coupling_size_MHz": 0.293, "highest_NQR_line_MHz": 0.226}, "V": {"Vzz_1e21_V_per_m2": -8.29, "asymmetry": 0.27, "isotope": "51V", "quadrupole_coupling_size_MHz": 10.4, "highest_NQR_line_MHz": 2.22}, "B": {"Vzz_1e21_V_per_m2": -0.25, "asymmetry": 0.39, "Vzz_axis": "at 22° to its shortest bond (to O)", "isotope": "11B", "quadrupole_coupling_size_MHz": 0.243, "highest_NQR_line_MHz": 0.124}, "P1": {"Vzz_1e21_V_per_m2": 2.48, "asymmetry": 0.53}, "P2": {"Vzz_1e21_V_per_m2": -3.6, "asymmetry": 0.43}, "O1": {"Vzz_1e21_V_per_m2": 8.98, "asymmetry": 0.18, "isotope": "17O", "quadrupole_coupling_size_MHz": 5.56, "highest_NQR_line_MHz": 1.66}, "O2": {"Vzz_1e21_V_per_m2": 8.89, "asymmetry": 0.34, "isotope": "17O", "quadrupole_coupling_size_MHz": 5.5, "highest_NQR_line_MHz": 1.62}, "O3": {"Vzz_1e21_V_per_m2": 9.24, "asymmetry": 0.24, "isotope": "17O", "quadrupole_coupling_size_MHz": 5.72, "highest_NQR_line_MHz": 1.7}, "O4": {"Vzz_1e21_V_per_m2": 11.2, "asymmetry": 0.6, "isotope": "17O", "quadrupole_coupling_size_MHz": 6.96, "highest_NQR_line_MHz": 1.97}, "O5": {"Vzz_1e21_V_per_m2": 12.8, "asymmetry": 0.93, "isotope": "17O", "quadrupole_coupling_size_MHz": 7.9, "highest_NQR_line_MHz": 2.11}, "O6": {"Vzz_1e21_V_per_m2": 9.21, "asymmetry": 0.28, "isotope": "17O", "quadrupole_coupling_size_MHz": 5.7, "highest_NQR_line_MHz": 1.68}, "O7": {"Vzz_1e21_V_per_m2": 8.57, "asymmetry": 0.25, "isotope": "17O", "quadrupole_coupling_size_MHz": 5.31, "highest_NQR_line_MHz": 1.57}, "O8": {"Vzz_1e21_V_per_m2": 12.4, "asymmetry": 0.35, "isotope": "17O", "quadrupole_coupling_size_MHz": 7.7, "highest_NQR_line_MHz": 2.26}, "O9": {"Vzz_1e21_V_per_m2": 11.7, "asymmetry": 0.45, "isotope": "17O", "quadrupole_coupling_size_MHz": 7.26, "highest_NQR_line_MHz": 2.1}}}, "structure": {"cell": {"a": 9.457, "b": 8.256, "c": 9.772, "beta": 103.71}, "sites": [["N", "4e", 0.1704, 0.0929, 0.0665], ["H", "4e", 0.1024, 0.1858, 0.0232], ["H", "4e", 0.1361, 0.0459, 0.1516], ["H", "4e", 0.1699, 0.0038, -0.0073], ["H", "4e", 0.2733, 0.1363, 0.1049], ["H", "4e", 0.3922, 0.09, 0.4999], ["V", "4e", 0.2126, 0.6527, 0.9333], ["B", "4e", 0.3317, 0.065, 0.6902], ["P", "4e", 0.0768, 0.5614, 0.2043], ["P", "4e", 0.4219, 0.7446, 0.7204], ["O", "4e", 0.0735, 0.5114, 0.8039], ["O", "4e", 0.084, 0.6672, 0.0786], ["O", "4e", 0.1164, 0.6515, 0.3462], ["O", "4e", 0.1865, 0.0833, 0.7155], ["O", "4e", 0.3113, 0.05, 0.5345], ["O", "4e", 0.3475, 0.6297, 0.801], ["O", "4e", 0.3706, 0.7263, 0.5614], ["O", "4e", 0.4081, 0.5758, 0.2639], ["O", "4e", 0.4098, 0.2146, 0.7369]], "relaxed_in": "r²SCAN+U (U = 1 eV on V)", "starting_structure": "a measured one from the Crystallography Open Database"}, "ground_state": {"method": "r²SCAN+U", "program": "dft", "energy_above_hull_meV_per_atom": 0, "magnetic_order": "antiferromagnetic", "kind_of_order_is_decided_in_this_method": false}, "notes_on_the_results": {"notes": ["By Löwdin's projections, B's p orbital along the axis of Vzz holds 0.58 electrons, and the two across it 0.58 each on average. These counts move charge from anions to cations, so they compare only between sites with like neighbours, and to about 0.03 electron. In our tests an imbalance of under 0.2 electron followed the gradient poorly.", "Where the asymmetry is near 1, Vzz's sign and axis say little.", "The remaining notes are on the crystal's structure and ground state.", "The magnetic order is undecided, since the lowest states are too close to rank with confidence.", "The gap depends on the order: in r²SCAN+U and on the same k-points, another state, with a net moment of 1.0 μB per formula unit, has a gap that is 0.10 eV narrower.", "The electrons with a U may settle in several states, and this is the lowest that a search found in this cell."]}, "run_times": {"this_property": ["r²SCAN+U single point with electric field gradients (76 atoms, 60 k-points, spin-polarised): 2.5 min on 16 vCPUs (AMD EPYC).", "r²SCAN+U single point (76 atoms, 60 k-points, spin-polarised): 3.5 min on 16 vCPUs (AMD EPYC).", "Together these used 96 vCPU-minutes."]}}